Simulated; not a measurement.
{"formula": "Ba3AlHO4", "space_group": "Pnma", "property": "Bader charges", "method": {"name": "r²SCAN, with Bader's analysis of the density", "program": "our DFT code", "known_error": "In our tests on over 100 crystals, our DFT code's and VASP's mean charges of an element differed by 0.01 e in the median, and by about 0.3 e at most, in perchlorates, where our DFT code's match a calculation with all the electrons."}, "notes": ["A Bader charge is not an oxidation state: in a salt it's usually smaller, and in an alloy it also counts how the atoms share the space.", "Our own script averages the atoms' charges, and gives any maximum of the density on a bond between two like atoms of a non-metal or metalloid to those atoms.", "The remaining notes are on the crystal's structure and ground state.", "The gap in r²SCAN is typically 20 to 30% too narrow, by our tests."], "values": {"mean_charges_e": {"Ba": 1.52, "Al": 2.52, "O": -1.59, "H": -0.72}, "mean_basin_volumes_Å3": {"Ba": 24.2, "Al": 3.4, "O": 16.5, "H": 13.4}}, "structure": {"cell": {"a": 10.483, "b": 8.173, "c": 7.255}, "sites": [["Ba", "4c", 0.0363, 0.25, 0.0982], ["Ba", "8d", 0.1649, 0.0256, 0.602], ["Al", "4c", 0.396, 0.25, 0.8105], ["O", "4c", 0.2316, 0.25, 0.8703], ["O", "4c", 0.4879, 0.25, 0.0163], ["O", "8d", 0.0725, 0.5659, 0.1944], ["H", "4c", 0.2696, 0.25, 0.3391]], "relaxed_in": "r²SCAN", "starting_structure": "a measured one from the Crystallography Open Database"}, "ground_state": {"method": "r²SCAN", "program": "our DFT code", "energy_above_hull_meV_per_atom": 0, "magnetic_order": "none"}, "run_times": {"this_property": ["Our DFT code, r²SCAN single point with Bader charges (36 atoms, 72 k-points): 20 s on 16 vCPUs (AMD EPYC)."]}}